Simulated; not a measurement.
{"formula": "Ac2TiVO6", "space_group": "P2_1/c", "property": "band gap", "method": {"name": "HSE06, without phonons or spin–orbit coupling, but for the values that name the coupling", "program": "dft", "known_error": "In our tests on seven magnetic oxides of Ti or V, HSE06's gap was 0.9 to 2.2 eV wider than the measured one."}, "notes": ["Whether the gap is direct is judged in the zone of the magnetic cell, which is twice as large as the crystal's primitive cell and folds its bands.", "HSE06 can hold up moments and open a false gap in a compound that is really a metal, as many with one d electron or a mixed valence are.", "That is with the moments along c, and is only an estimate, since a magnet's band edges may be other states in the two methods.", "The remaining notes are on the crystal's structure and ground state.", "r²SCAN+U can choose the wrong magnetic order, or give one to a crystal that really has none."], "caution": "The crystal's structure or ground state is in some doubt; see the notes after the results.", "values": {"band_gap_eV": 1.57, "gap_type": "direct", "least_direct_gap_eV": 1.57, "band_gap_with_spin_orbit_eV": 1.57, "sizes_of_the_largest_moments_within_atomic_spheres_μB": {"V": 2.07}}, "structure": {"cell": {"a": 5.702, "b": 5.652, "c": 9.817, "beta": 125.4}, "sites": [["Ac", "4e", 0.2472, 0.0123, 0.7502], ["Ti", "2a", 0, 0, 0], ["V", "2d", 0.5, 0, 0.5], ["O", "4e", 0.1954, 0.2402, 0.4692], ["O", "4e", 0.2273, 0.7278, 0.4696], ["O", "4e", 0.3003, 0.0051, 0.2424]], "relaxed_in": "r²SCAN+U (U = 1.4 eV on Ti and 1 eV on V)", "starting_structure": "a calculated one from the Alexandria database"}, "ground_state": {"method": "r²SCAN+U", "program": "dft", "energy_above_hull_meV_per_atom": 0, "band_gap_eV": 0.95, "band_gap_with_spin_orbit_eV": 0.95, "magnetic_order": "antiferromagnetic"}, "notes_on_the_results": {"notes": ["Spin–orbit coupling doesn't change the gap in r²SCAN+U on this structure, and so is taken not to change HSE06's.", "The remaining notes are on the crystal's structure and ground state.", "The lowest calculated mixture of competing phases rests on the fitted energy of V, with which that metal's compounds are usually off by 0.1 eV for each of its atoms, and seldom by over 0.3. Alloys and other metal-rich compounds of V are left out in r²SCAN+U, and one of them might lower the mixture.", "In its magnetic order, a distortion shifts atoms by up to 0.02 Å, which is averaged out in the structure that is given."]}, "run_times": {"this_property": ["HSE06 single point with band energies (40 atoms, 8 k-points, bands at 2 k-points, spin-polarised): 96 s on 32 vCPUs (Intel Xeon)."]}}